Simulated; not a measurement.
{"formula": "InMo6Se4S4", "space_group": "P1", "property": "electric field gradients and quadrupole couplings", "method": {"name": "r²SCAN", "program": "dft", "known_error": "In our tests on 74 crystals, 83 quadrupole couplings of various elements lay typically 10% from the measured ones, and within 25% four times in five, though small ones can be far off."}, "notes": ["The gradients are for atoms at rest. Vzz is the tensor's principal value of largest size. A coupling is the size of eQVzz/h, for the isotope's tabulated quadrupole moment Q (Stone, IAEA, INDC(NDS)-0833, 2021). A site's number counts its element's sites in the structure's order.", "Spin–orbit coupling is left out, which can move the gradients at and beside In. In our tests it moved some heavy elements' by next to nothing, and Bi's in Bi₂Se₃ by over half."], "caution": "Some of these results are doubtful; see the notes after them.", "structure": {"cell": {"a": 6.715, "b": 6.686, "c": 6.783, "alpha": 93.7, "beta": 95.68, "gamma": 92.66}, "sites": [["In", "1a", 0, 0, 0], ["Mo", "1a", 0.2469, 0.6257, 0.3093], ["Mo", "1a", 0.4249, 0.3062, 0.4408], ["Mo", "1a", 0.4707, 0.6658, 0.6602], ["Mo", "1a", 0.5608, 0.487, 0.1328], ["Mo", "1a", 0.5984, 0.8377, 0.3506], ["Mo", "1a", 0.7813, 0.5242, 0.4915], ["Se", "1a", 0.1478, 0.4505, 0.6249], ["Se", "1a", 0.3811, 0.8138, 0.0153], ["Se", "1a", 0.6451, 0.3405, 0.7733], ["Se", "1a", 0.7543, 0.1959, 0.2716], ["S", "1a", 0.2378, 0.3107, 0.1148], ["S", "1a", 0.3034, 0.9463, 0.5069], ["S", "1a", 0.7948, 0.8475, 0.6761], ["S", "1a", 0.8764, 0.6897, 0.186]], "relaxed_in": "r²SCAN", "starting_structure": "a calculated one from the Materials Project"}, "values": {"sites": {"In": {"Vzz_1e21_V_per_m2": -10.2, "asymmetry": 0.15, "Vzz_axis": "towards a neighbouring S", "isotope": "115In", "quadrupole_coupling_size_MHz": 190, "highest_NQR_line_MHz": 31.6}, "Mo1": {"Vzz_1e21_V_per_m2": -4.17, "asymmetry": 0.97, "isotope": "95Mo", "quadrupole_coupling_size_MHz": 2.22, "highest_NQR_line_MHz": 0.589}, "Mo2": {"Vzz_1e21_V_per_m2": 5.8, "asymmetry": 0.5, "isotope": "95Mo", "quadrupole_coupling_size_MHz": 3.08, "highest_NQR_line_MHz": 0.886}, "Mo3": {"Vzz_1e21_V_per_m2": 3.33, "asymmetry": 0.54, "isotope": "95Mo", "quadrupole_coupling_size_MHz": 1.77, "highest_NQR_line_MHz": 0.505}, "Mo4": {"Vzz_1e21_V_per_m2": 3.86, "asymmetry": 0.3, "isotope": "95Mo", "quadrupole_coupling_size_MHz": 2.05, "highest_NQR_line_MHz": 0.605}, "Mo5": {"Vzz_1e21_V_per_m2": 2.78, "asymmetry": 0.52, "isotope": "95Mo", "quadrupole_coupling_size_MHz": 1.48, "highest_NQR_line_MHz": 0.423}, "Mo6": {"Vzz_1e21_V_per_m2": 4.34, "asymmetry": 0.05, "isotope": "95Mo", "quadrupole_coupling_size_MHz": 2.31, "highest_NQR_line_MHz": 0.692}, "Se1": {"Vzz_1e21_V_per_m2": -7.52, "asymmetry": 0.42}, "Se2": {"Vzz_1e21_V_per_m2": -11.4, "asymmetry": 0.52}, "Se3": {"Vzz_1e21_V_per_m2": -8.31, "asymmetry": 0.59}, "Se4": {"Vzz_1e21_V_per_m2": -11.8, "asymmetry": 0.72}, "S1": {"Vzz_1e21_V_per_m2": 7.23, "asymmetry": 0.12, "isotope": "33S", "quadrupole_coupling_size_MHz": 12.1, "highest_NQR_line_MHz": 6.08}, "S2": {"Vzz_1e21_V_per_m2": 3.04, "asymmetry": 0.74, "isotope": "33S", "quadrupole_coupling_size_MHz": 5.1, "highest_NQR_line_MHz": 2.77}, "S3": {"Vzz_1e21_V_per_m2": 8.38, "asymmetry": 0.09, "isotope": "33S", "quadrupole_coupling_size_MHz": 14.1, "highest_NQR_line_MHz": 7.04}, "S4": {"Vzz_1e21_V_per_m2": -5.51, "asymmetry": 0.8, "isotope": "33S", "quadrupole_coupling_size_MHz": 9.25, "highest_NQR_line_MHz": 5.09}}}, "ground_state": {"method": "r²SCAN", "program": "dft", "energy_above_hull_meV_per_atom": 15, "magnetic_order": "none"}, "notes_on_the_results": {"notes": ["By Löwdin's projections, In's p orbital along the axis of Vzz holds 0.52 electrons, and the two across it 0.45 each on average. These counts move charge from anions to cations, so they compare only between sites with like neighbours, and to about 0.03 electron. In our tests an imbalance of under 0.2 electron followed the gradient poorly.", "At Mo1, Mo2, Mo3, Mo4, Mo5, Mo6, Se1, Se2, Se3, Se4, S1, S2, S3 and S4, a coarser mesh of k-points may change the gradient by up to a quarter, or by 0.04 × 10²¹ V/m² where it is small.", "Where the asymmetry is near 1, Vzz's sign and axis say little.", "The remaining notes are on the crystal's structure and ground state.", "The crystal's relaxation moved far from the starting structure."]}, "run_times": {"this_property": ["r²SCAN single point with electric field gradients, 2 runs (15 atoms): 32 s (320 k-points) and 1.8 min (686 k-points) on 16 vCPUs.", "r²SCAN single point (15 atoms, 320 k-points): 48 s on 16 vCPUs (AMD EPYC).", "Together these used 50 vCPU-minutes."]}}